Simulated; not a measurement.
{"step": "N2* → 2 N*", "covered_by": "O*, 12 in the cell, or 11.8 a nm²", "face": "Ru(0001)", "about": "Part of a network of reactions for the thermal atomic layer deposition of Ru on itself. The slab was cut from the crystal at rev-vdW-DF2's lattice (a = 2.711, c = 4.276 Å), and is 6.4 Å thick, with its lowest 50% of atoms held. In rev-vdW-DF2's tests of this slab with Cl, CO and an adatom, a finer k-mesh than the energies' moved an energy of adsorption by up to 0.01 eV (0.5%), a wider cell (where the site was the same) by 0.01 eV (0.6%), and more held layers by 0.07 eV (3.3%), where the percentages are of those energies' mean size.", "method": "Plane-wave PAW DFT in our DFT code. rev-vdW-DF2 made the structures and vibrations, from starts that learned potentials proposed, and r²SCAN+rVV10, optB88-vdW and RPBE are single points on those structures. optB88-vdW is close kin to rev-vdW-DF2, so their agreement shows little. RPBE has no dispersion, so it binds large fragments too weakly, to the slab and to each other. A star marks what is adsorbed. Energies are electronic, with no zero-point energy unless they say so. PET-MAD ran with D3 dispersion. The slab is Ru64, with its lowest 32 atoms held, in a cell of 1.02 nm² by 22.5 Å, with a dipole correction. Its k-mesh is 2×2 shifted for structures and 3×3 shifted for energies, which are extrapolated from a Gaussian smearing of 0.2 eV. Each energy had a search for lower electronic states. rev-vdW-DF2's also tested for a magnet, and the other methods have spin only where it found one. In a bond or a structure the slab's atoms are marked (s) and the layer's (l), and z is from the slab's highest atom under the layer alone. Atoms count as bonded within 1.22 times the sum of their covalent radii plus 0.1 Å, and hollows of different stacking aren't told apart. Wavenumbers are with the slab held still, so by the reduced mass the stretch of a bond to one of its atoms is too low, by up to about half where that atom is much the lighter. The layer is held still too, so the stretch of a heavy atom's bond to one of its light atoms can be several times too low. The layer's copies are spectators, and whatever the equation names is added to them. Every structure has that same count, which stay whole on the slab but are arranged anew, and its energy is taken against the layer alone, as its own search arranged it, which needn't be the lowest way. What is added can squeeze the spectators into the rest of a small cell, which can cost more than on a wide face at this coverage. Only a metal atom that is added, bare or in a complex, may bond to spectators, and not if one of its ligands is their like. Any other bond to one counts as another species, and so as another step. Whether such a layer would form, or last at a process's temperature, isn't tested here. Each reactant and product is at its lowest found, in a cell of its own with the whole layer.", "the_layer_alone_in_rev-vdW-DF2": {"copies_by_their_bonds": {"O to 3 Ru": 12}}, "search": "The learned potential PET-MAD began 18 scans and 40 guesses with the bonds half made, tried tops in 112 further arrangements of the spectators, and refined the lowest. DFT tried 3 of its lowest paths, and a lower one may exist. Moves between sites, of the spectators too, are taken to be faster than the step.", "known_errors": ["Against 15 barriers of small molecules on Ru, Rh, Ir and NiAl, derived from measurements (three are those of functionals that match molecular beams, one of them RPBE), the mean absolute error was 0.41 eV (46% of the mean size) in rev-vdW-DF2, 0.50 (55%) in r²SCAN+rVV10, 0.35 (39%) in optB88-vdW and 0.16 (18%) in RPBE. On average rev-vdW-DF2 put the 7 from the gas 0.56 eV (77%) too low, the 5 splittings on the surface 0.29 eV (31%) too low and the 3 recombinations 0.28 eV (22%) too high. In rev-vdW-DF2, 29 differences between them of over 0.2 eV (0.87 on average) were 58% off, and 86% had the right sign. So rev-vdW-DF2 missed our pass mark (0.2 eV and 25%, with differences under 50% off and 85% right in sign). RPBE met it. Trends between faces are barely tested. No measured case had a halogen, a precursor or a large ligand, or was on Mo or a silicide.", "That check is of clean faces. Among spectators only two values were checked, water's binding among O on Ru and CO's barrier to burning among O on Rh (with 0.44 of a layer, against the measured 0.5), and the mean absolute error was 0.18 eV (20% of the mean size) in rev-vdW-DF2, 0.33 (37%) in r²SCAN+rVV10, 0.18 (21%) in optB88-vdW and 0.27 (30%) in RPBE. These are too few for a pass.", "A lower arrangement may exist. A fragment that is no step's reactant has seldom had such a start.", "Of 161 random states and tops on covered faces, a search twice as long from another seed found one lower by over 0.1 eV for 29 (18%), by 1.12 eV at most, and only a higher one for 25. It found one for 1 of the 2 that had none.", "In 14 random cases with no spin in the narrower cells, VASP's r²SCAN+rVV10 gave the saddles' heights over their two ends within 0.008 eV of this program's on average (1.0% of their mean size), and 0.04 eV at worst."], "outcome": "The top is a saddle that was converged on DFT's forces, with a negative curvature along its mode. DFT relaxations from its two sides gave the structures before and after it. Those could stop at 0.05 eV/Å, so either may be a shelf and no true minimum.", "top_above_the_reactants_eV": {"covered": {"rev-vdW-DF2": 3.09, "r²SCAN+rVV10": 3.21, "optB88-vdW": 3.22, "RPBE": 3.46, "range": "0.37 eV, 11% of their mean size (0.13 eV without RPBE)"}, "clean": {"rev-vdW-DF2": 1.43, "r²SCAN+rVV10": 1.45, "optB88-vdW": 1.55, "RPBE": 1.83}}, "top_above_the_free_molecule_eV": {"covered": {"rev-vdW-DF2": 2.81, "r²SCAN+rVV10": 2.8, "optB88-vdW": 2.94, "RPBE": 3.7, "range": "0.90 eV, 29% of their mean size (0.14 eV without RPBE)", "signs": "agree"}, "clean": {"rev-vdW-DF2": 0.69, "r²SCAN+rVV10": 0.61, "optB88-vdW": 0.82, "RPBE": 1.52}}, "top_above_the_products_eV": {"covered": {"rev-vdW-DF2": 2.33, "r²SCAN+rVV10": 2.21, "optB88-vdW": 2.39, "RPBE": 2.65, "range": "0.44 eV, 18% of their mean size (0.18 eV without RPBE)"}, "clean": {"rev-vdW-DF2": 3.12, "r²SCAN+rVV10": 3.36, "optB88-vdW": 3.12, "RPBE": 3.02}}, "reaction_energy_eV": {"covered": {"rev-vdW-DF2": 0.76, "r²SCAN+rVV10": 0.99, "optB88-vdW": 0.83, "RPBE": 0.8, "range": "0.23 eV, 27% of their mean size (0.23 eV without RPBE)", "signs": "agree"}, "clean": {"rev-vdW-DF2": -1.69, "r²SCAN+rVV10": -1.9, "optB88-vdW": -1.57, "RPBE": -1.19}}, "rise_of_the_top_from_the_clean_face_eV": {"rev-vdW-DF2": 2.12, "r²SCAN+rVV10": 2.19, "optB88-vdW": 2.12, "RPBE": 2.18, "range": "0.07 eV, 3% of their mean size (0.07 eV without RPBE)", "signs": "agree"}, "rates": {"about": "By transition-state theory, at kT/h over the highest in free energy of the top and the two sides, with no tunnelling, diffusion or count of equivalent paths. Where two fragments meet, a constant is per site, and is to be multiplied by both coverages. The adsorbate's atoms vibrate harmonically on a rigid slab, with imaginary modes and those under 50 cm⁻¹ raised to that, which understates the entropy of what is loosely bound. They leave out the layer's own vibrations and the entropy of its arrangements.", "°C": [200, 300, 400], "forward": {"rev-vdW-DF2_zero_point_change_to_the_top_eV": -0.06, "rev-vdW-DF2_prefactor_over_the_top_at_300_°C_per_s": "4.7e+11", "log10_rate_constant_per_s": {"rev-vdW-DF2": [-20.6, -15.0, -11.0], "r²SCAN+rVV10": [-21.8, -16.0, -11.9], "optB88-vdW": [-22.0, -16.2, -12.0], "RPBE": [-24.5, -18.2, -13.8], "range": [3.9, 3.2, 2.8], "range_without_RPBE": [1.4, 1.2, 1.0]}}, "backward": {"rev-vdW-DF2_zero_point_change_to_the_top_eV": -0.05, "rev-vdW-DF2_prefactor_over_the_top_at_300_°C_per_s": "1.6e+13", "log10_rate_constant_per_s": {"rev-vdW-DF2": [-11.1, -6.8, -3.8], "r²SCAN+rVV10": [-9.9, -5.8, -2.9], "optB88-vdW": [-11.8, -7.4, -4.3], "RPBE": [-14.6, -9.7, -6.2], "range": [4.7, 3.9, 3.3], "range_without_RPBE": [1.9, 1.6, 1.4]}}, "from_the_gas": {"about": "Of an ideal gas that is trapped at every collision, and then either leaves or takes this step, on 15 sites a nm². It assumes a free way to where the path begins, which may be a ready hole in the layer, so the real chance may be orders of magnitude lower.", "collisions_per_site_and_s_at_10_Pa": [15000.0, 14000.0, 13000.0], "log10_chance_per_collision_if_the_way_in_is_free": {"rev-vdW-DF2": [-33.6, -28.3, -24.6], "r²SCAN+rVV10": [-33.5, -28.2, -24.5], "optB88-vdW": [-35.0, -29.5, -25.6], "RPBE": [-43.1, -36.2, -31.3], "range": [9.6, 8.0, 6.8], "range_without_RPBE": [1.5, 1.3, 1.1]}}}, "in_rev-vdW-DF2": {"apart": {"N2*": "N to 1 Ru", "N*": "N to 3 Ru"}, "along_the_path": {"before": {"eV_against_the_top_on_the_structures_mesh": -2.64, "parting_N1–N2_Å": 1.1, "bonded": "it lies clear of the slab"}, "top": {"eV_against_the_top_on_the_structures_mesh": 0.0, "parting_N1–N2_Å": 1.77, "bonded": "N to 3 Ru; N to 2 Ru"}, "after": {"eV_against_the_top_on_the_structures_mesh": -1.67, "parting_N1–N2_Å": 2.66, "bonded": "N to 3 Ru (×2)"}}, "at_the_top": {"bonds_to_the_slab_Å": {"N1–Ru(s)": [1.94, 1.99, 2.28], "N2–Ru(s)": [1.94, 1.98]}, "own_bonds_Å": {"N1–N2": 1.77}, "bader_charge_e": -1.03, "bader_charges_e": {"N1": -0.55, "N2": -0.47}, "work_function_eV": {"the_layer_alone": 6.48, "with_it": 6.68}, "wavenumbers_cm-1": "622i 208 436 508 573 615", "to_the_nearest_spectators_Å": ["N1–O(l) 2.69", "N2–O(l) 2.75", "N2–O(l) 2.80"], "structure_Å": "N1 0.00 0.00 1.32; N2 -0.83 -1.56 1.44; Ru(s) -1.38 -0.40 -0.06; Ru(s) 1.30 -0.40 -0.06; Ru(s) -0.03 1.92 0.09; Ru(s) -0.03 -2.62 0.02; O(l) 2.65 0.42 1.19; O(l) -2.73 0.40 1.20; O(l) -0.07 -4.24 1.21"}}, "notes": ["In RPBE the reactant lies above the free molecule at this structure, so barriers and rates from that state mean little there."], "run_times": ["a search for a fragment's layers with the learned potential PET-MAD (82 atoms): 707 s on 16 vCPUs (AMD EPYC).", "anneals by molecular dynamics, and relaxations with a learned potential, and not DFT (76 atoms): 113 s on one shared H100.", "relaxations with a learned potential, and not DFT (76 atoms): 1 s on one shared H100.", "rev-vdW-DF2 relaxation of a slab in our DFT code, 4 runs (76 atoms): 34 to 38 s each on 16 vCPUs (AMD EPYC).", "rev-vdW-DF2 single point on a slab in our DFT code, with a search for lower electronic states, 3 runs (76 to 78 atoms): 17 to 797 s each on 16 vCPUs (AMD EPYC, Intel Xeon).", "a search for a fragment's poses with the learned potential PET-MAD (66 atoms): 91 s on 16 vCPUs (AMD EPYC).", "a search for a step's saddles with the learned potential PET-MAD, 2 runs (66 to 78 atoms): 223 to 2,352 s each on 16 vCPUs (AMD EPYC, Intel Xeon).", "a search for a fragment's poses among spectators with the learned potential PET-MAD (78 atoms): 196 s on 16 vCPUs (AMD EPYC).", "rev-vdW-DF2 search for a saddle and its ends in our DFT code, with the learned potential PET-MAD choosing the steps (78 atoms): 772 s on 16 vCPUs (AMD EPYC).", "r²SCAN+rVV10 single point on a slab in our DFT code, with a search for lower electronic states, 2 runs (76 to 78 atoms): 132 to 139 s each on 16 vCPUs (AMD EPYC).", "optB88-vdW single point on a slab in our DFT code, with a search for lower electronic states, 2 runs (76 to 78 atoms): 42 to 44 s each on 16 vCPUs (AMD EPYC).", "RPBE single point on a slab in our DFT code, with a search for lower electronic states, 2 runs (76 to 78 atoms): 33 to 45 s each on 16 vCPUs (AMD EPYC).", "rev-vdW-DF2 force constants of an adsorbate by finite differences in our DFT code (78 atoms): 224 s on 16 vCPUs (Intel Xeon)."]}